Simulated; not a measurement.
{"formula": "Cs2BeCrS4", "space_group": "Fddd", "property": "lattice thermal conductivity", "of": {"temperature_K": 600}, "method": {"name": "the phonons' Boltzmann equation with three-phonon, four-phonon and isotope scattering but none by spins, and wave-like tunnelling between branches, on forces from r²SCAN+rVV10", "program": "The DFT code, phono3py 4.13 and FourPhonon 1.3, with our own scripts for the force constants", "known_error": "In our tests near 300 K, some in PBEsol, crystals that were too anharmonic for this method or had imaginary modes came out at 0.3 to 4 times the measured value."}, "notes": ["The crystal is taken as perfectly ordered, and any mixing of its elements on one kind of site, as in a solid solution, would usually lower the conductivity, and greatly if their masses differ widely.", "Wavevectors q are in the reciprocal axes of the conventional cell.", "The remaining notes are on the crystal's structure and ground state.", "Without a U, the gap in r²SCAN+rVV10 of a compound with moments on an open d shell can be several times too narrow.", "r²SCAN+rVV10 can choose the wrong magnetic order, or give one to a crystal that really has none."], "caution": "Some of these results are doubtful; see the notes after them.", "structure": {"origin_choice": 2, "cell": {"a": 5.477, "b": 13.528, "c": 24.367}, "sites": [["Cs", "16g", 0.125, 0.125, 0.4486], ["Be", "8a", 0.125, 0.125, 0.125], ["Cr", "8b", 0.125, 0.125, 0.625], ["S", "32h", 0.1194, 0.2888, 0.3264]], "relaxed_in": "r²SCAN+rVV10", "starting_structure": "a calculated one from the Alexandria database"}, "values": {"conductivity_W_per_m_K": null}, "ground_state": {"method": "r²SCAN+rVV10", "program": "dft", "energy_above_hull_meV_per_atom": 17, "magnetic_order": "antiferromagnetic"}, "notes_on_the_results": {"notes": ["The conductivity isn't settled, since at 600 K the calculated widths of its phonons are on average 8.4% of their frequencies, and we trust this perturbation theory only up to 8%. Without four-phonon scattering, whose calculated rates are unsure once they are so high, the mean width would be 4.9%. The fitted force constants give no imaginary phonon.", "The solution itself came to 0.68 W/(m K), as a mean over directions. That and the figures below may be far off, and count as no values. In our tests, crystals that were too anharmonic mostly came out at 0.4 to 0.9 times their measured conductivities, but CuI at 4 times. The force constants were fitted to the forces in 46 randomly displaced supercells, with Born charges found by perturbation theory with PBEsol+U, on the crystal as relaxed in that, with a U of 2.8 eV on Cr.", "By direction, the solution came to 1.29 W/(m K) along a, 0.44 along b and 0.31 along c.", "The forces are those of the antiferromagnetic state that was calculated, at 0 K. Its spins then have less symmetry than the crystal, so the fit averages the force constants over their domains, and misses the harmonic forces by 0.7%. Heat that the spins carry is left out, and so is their scattering of phonons. That scattering would lower the lattice's part, above all where the spins are disordered. In our test at 300 K, MnF₂, MnO and MnTe, and NiO and Fe₂O₃ with a U, came out at 0.7 to 1.4 times their measured conductivities, but Cr₂O₃ at 3.4 times.", "The heat capacity is 1.42 MJ/(m³ K). In displacements as large as classical thermal motion's, the cubic forces are 28% of the harmonic ones. The strongest bonds set that figure, which says little of a loosely held atom. Over all the modes, most of which carry little heat, the phonons' widths are on average 8.4% of their frequencies, and would be 4.9% without four-phonon scattering. Four-phonon collisions make 24% of the scattering of those that carry the heat.", "Half of the heat is carried by phonons below 39 cm⁻¹, and nine tenths below 229, in a spectrum that reaches 563 and whose widest gap runs from 289 to 364. Half is carried by free paths of over 3.7 nm, in modes that hold 2.5% of the heat capacity. Half is carried by phonons that are faster than 1.9 km/s, and half by those that live longer than 2.3 ps. These medians follow whichever modes still carry the heat, so more scattering can raise them. Those figures are of the mean over directions. In the worst one, half of the heat is carried by modes that hold 0.27% of the heat capacity, and the carriers' velocities have a median component that way of 1.1 km/s, and their lifetimes a median of 4.3 ps. In the best, those are 2.9%, 1.9 km/s and 1.1 ps.", "By frequency, in steps of 50 cm⁻¹ from zero, the shares of the heat are 58, 8, 14, 4, 6, 0, 0, 0 and 6%, with 4% above 450. By branch, counted from the lowest at each wavevector, the first 6 carry 17, 16, 12, 8, 4 and 1%, and the other 42 together 41%.", "These are the 8 modes with the largest shares of the heat on this mesh of 660 wavevectors, each with its number of equivalent wavevectors, its frequency, speed and lifetime, and their joint share: branch 3 at q = (1/11, 0, 1/3), ×4, 25 cm⁻¹, 3.9 km/s, 8.7 ps, 2.2%; branch 3 at q = (0, 1/5, 0), ×2, 14 cm⁻¹, 2.7 km/s, 28 ps, 2.0%; branch 3 at q = (1/11, 0, 0), ×2, 25 cm⁻¹, 4.2 km/s, 9.4 ps, 1.8%; branch 2 at q = (1/11, 1/5, 1/3), ×8, 18 cm⁻¹, 2.0 km/s, 13 ps, 1.6%; branch 4 at q = (1/11, 1/5, 1/3), ×8, 31 cm⁻¹, 3.6 km/s, 3.9 ps, 1.6%; branch 2 at q = (1/11, 1/5, 0), ×4, 14 cm⁻¹, 1.9 km/s, 22 ps, 1.4%; branch 4 at q = (1/11, 1/5, 0), ×4, 30 cm⁻¹, 3.9 km/s, 4.8 ps, 1.2%; branch 3 at q = (0, 0, 1/3), ×2, 14 cm⁻¹, 3.0 km/s, 15 ps, 1.1%. The modes nearest Γ also stand for the longer waves that the mesh misses, so their shares, and those of the lowest frequencies, depend on the mesh. The four-phonon rates are sampled at random, so the lifetime and share of a mode that is scattered mostly that way can be far off.", "It would be 32% higher without four-phonon scattering, the same with one isotope of each element, and the same by relaxation times, which treat every collision as resisting the flow. Tunnelling between modes gives 22% of it, or 0.15 W/(m K), which is left out of the shares of the heat above. Our own correction for the longest sound waves, which phono3py's mesh samples poorly, gives 6% of the conductivity. In grains of 100 nm, whose walls scatter every phonon, it is 0.63 W/(m K), or 93% as much. That includes 0.15 W/(m K) of tunnelling, which was calculated again with the walls' scattering added to the modes' widths. Of the heat in those grains, tunnelling aside, half is carried below 44 cm⁻¹ and nine tenths below 428, and the lowest three branches carry 41%. With tunnelling, the conductivity within such a grain is 1.22 W/(m K) along a, 0.39 along b and 0.29 along c. Tunnelling isn't calculated again for the mean values without four-phonon scattering and with one isotope of each element, but is held at 0.15 W/(m K).", "By the fitted force constants, the lowest optical mode at Γ is 18 cm⁻¹, moving the atoms mostly along a, with 56% of its kinetic energy on Cs, 31% on S and 11% on Cr; and the lowest mode of the waves that double the cell, at the zone-boundary point q = (0, 0, 1), is 10 cm⁻¹, with 55% of its kinetic energy on Cs, 31% on S and 12% on Cr. Under 40 cm⁻¹ the fit can be off by tens of cm⁻¹, and can hide a weak instability. A mode can be low because its atoms are heavy, so these shares needn't show which atom is held most loosely.", "At 600 K its phonons are strongly damped. Heat then also shifts their frequencies, which is left out, and can change the value by a third or more.", "In its harmonic spectrum, by frozen waves, a mode at Γ or on the zone's boundary is too soft, beside the calculation's noise, to be sure of its frequency or that it's real."]}, "run_times": {"this_property": ["Drawing of randomly displaced supercells: 2 s on 4 vCPUs (AMD EPYC).", "r²SCAN+rVV10 single point, 50 runs (spin-polarised): from 22 s (96 atoms, 4 k-points) to 7.3 min (160 atoms, 2×2×2 k-mesh) on 16 vCPUs, summing to 1.8 h.", "PBEsol+U single point, 4 runs (32 atoms, spin-polarised): from 17 s (12 k-points) to 2.0 min (48 k-points) on 16 vCPUs, summing to 3.4 min.", "PBEsol+U search for the lowest filling of the orbitals (32 atoms, 4 k-points, spin-polarised, light settings): 54 s on 4 vCPUs (Intel Xeon).", "PBEsol+U relaxation (32 atoms, 24 k-points, spin-polarised, 4 steps): 21 s on 16 vCPUs (AMD EPYC).", "PBEsol+U single point with band energies, 3 runs (32 atoms, 48 k-points, spin-polarised): from 27 s (bands at 30 k-points) to 1.8 min (bands at 114 k-points) on 16 vCPUs, summing to 2.9 min.", "PBEsol+U DFPT permittivity and Born charges with their ground state (32 atoms, 36 k-points, further k-points of its own for the field's response, spin-polarised): 1.8 min on 16 vCPUs (AMD EPYC).", "phono3py and FourPhonon, phonon Boltzmann transport with three-phonon scattering and randomly sampled four-phonon processes, after a fit of force constants to given forces (16 atoms, 660 three-phonon q-points): 6.9 min on 16 vCPUs (AMD EPYC).", "Together these used 32 vCPU-hours."]}}